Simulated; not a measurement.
{"formula": "Pd4Pt2Sn", "space_group": "C2/m", "property": "relaxed structure and formation energy", "method": {"name": "r²SCAN", "program": "dft", "known_error": "On alloys and other crystals with few anions or none in our tests, it missed measured formation enthalpies by 0.05 eV per atom and volumes by 1.5% on average. Its competing phases and elements may have used any of our builds. Put on one zero, their energies agreed within 0.13 meV per atom in nine of ten, but about one magnetic run in fifty ended in another state."}, "notes": ["A learned potential took the relaxation's first steps, and DFT finished it. No distortion of lower symmetry was looked for, except any that an order of spins or orbitals brings, so the crystal may be unstable against one.", "The values with spin–orbit coupling rest on a further run, with no atom moved. All the others leave it out.", "The hull is built from a list of measured and predicted phases of these elements, in the same method. Most of those were relaxed by a learned potential and then loosely by DFT, which in a few left the potential's cell as it was.", "In our tests the cohesive energies of 22 transition metals missed by 0.4 eV per atom on average, and a compound carries its elements' errors in proportion.", "The states at the Fermi level are averaged over about 0.1 eV.", "A label such as Pd1 counts that element's sites, in the structure's order.", "The formation energy is relative to fcc Pd (ferromagnetic in r²SCAN, unlike the real metal; the moments lower that metal by about 10 meV per Pd atom), fcc Pt and grey Sn.", "Our list of phases has no other structure of this formula, so none was compared.", "r²SCAN puts grey tin, the reference for Sn, about 0.1 eV per atom too far below white tin, the metal (against the real difference in Mehl et al., arXiv:2010.07168). So a metal's formation energy can be about 0.1 eV too high for each Sn atom, as our fit to measured intermetallics also finds, with a wide scatter. That changes its energy above the hull only where elemental Sn is a competing phase."], "values": {"formation_energy_eV_per_atom": -0.308, "energy_above_hull_meV_per_atom": 0, "cohesive_energy_eV_per_atom": 4.74, "band_gap_eV": 0.0, "states_at_fermi_level_per_eV_per_atom": 0.61, "unenhanced_sommerfeld_coefficient_mJ_per_K2_per_mol_of_atoms": 1.44, "density_g_per_cm3": 14.24, "volume_Å3_per_atom": 15.57, "magnetic_order": "none", "formation_energy_with_spin_orbit_eV_per_atom": -0.301, "band_gap_with_spin_orbit_eV": 0.0, "states_at_fermi_level_with_spin_orbit_per_eV_per_atom": 0.59, "dimensions_of_bonding": 3, "is_polar": false, "nearest_neighbours_Å": {"Pd–Pd": 2.77, "Pd–Pt": 2.77, "Pt–Pt": 2.77, "Pd–Sn": 2.78}, "neighbours": {"Pd1": "6 Pd at 2.77 to 2.85 Å, 3 Sn (2 at 2.78 and 1 at 2.79 Å) and 3 Pt (1 at 2.79 and 2 at 2.83 Å) [cuboctahedron]", "Pd2": "5 Pt (1 at 2.77, 2 at 2.79 and 2 at 2.81 Å), 5 Pd (2 at 2.77, 2 at 2.80 and 1 at 2.82 Å) and 2 Sn at 2.85 Å [cuboctahedron]", "Pt": "3 Pt (1 at 2.77 and 2 at 2.78 Å), 8 Pd at 2.77 to 2.83 Å and 1 Sn at 2.81 Å [cuboctahedron]", "Sn": "10 Pd (4 at 2.78, 2 at 2.79 and 4 at 2.85 Å) and 2 Pt at 2.81 Å [cuboctahedron]"}, "lowest_mixture_of_other_formulas": [{"formula": "Pd4Pt4Sn", "space_group": "I4/mmm", "share_of_atoms": 0.643, "formation_energy_eV_per_atom": -0.242, "structure_is_from": "Alexandria"}, {"formula": "Pd5Sn", "space_group": "Cmme", "share_of_atoms": 0.214, "formation_energy_eV_per_atom": -0.353, "structure_is_by_analogy": true}, {"formula": "Pd3Sn", "space_group": "Pm-3m", "share_of_atoms": 0.143, "formation_energy_eV_per_atom": -0.5, "structure_is_from": "the Materials Project"}], "energy_above_that_mixture_meV_per_atom": -5}, "structure": {"cell": {"a": 8.695, "b": 4.007, "c": 6.335, "beta": 99.03}, "sites": [["Pd", "4i", 0.2871, 0, 0.8563], ["Pd", "4i", 0.4283, 0, 0.2887], ["Pt", "4i", 0.1429, 0, 0.4299], ["Sn", "2a", 0, 0, 0]], "relaxed_in": "r²SCAN", "before_relaxation": {"source": "a calculated one from the Alexandria database", "space_group": "C2/m", "cell": {"a": 8.79, "b": 4.034, "c": 6.393, "beta": 98.72}, "sites": [["Pd", "4i", 0.2874, 0, 0.8559], ["Pd", "4i", 0.4281, 0, 0.2891], ["Pt", "4i", 0.143, 0, 0.4303], ["Sn", "2a", 0, 0, 0]]}}, "notes_on_the_results": {"notes": ["The relaxed crystal is itself among the listed phases, one from Alexandria.", "No lower state came from starting with parallel or opposed spins."]}, "run_times": {"relaxation_and_ground_state": ["The learned potential PET-MAD, first guess at the structure, which DFT may not use (7 atoms): 13 s on 4 vCPUs (AMD EPYC).", "r²SCAN single point, 9 runs (7 atoms): from 8 s (100 k-points, spin-polarised) to 27 s (300 k-points, spin-polarised, light settings) on 4 vCPUs (AMD EPYC), summing to 2.3 min.", "r²SCAN single point, 4 runs (14 atoms, spin-polarised, light settings): from 11 s (160 k-points) to 24 s (180 k-points) on 16 vCPUs (AMD EPYC), summing to 66 s.", "r²SCAN relaxation (7 atoms, 400 k-points, 6 steps): 11 s on 16 vCPUs (AMD EPYC).", "r²SCAN single point with band energies (7 atoms, 432 k-points, bands at 516 k-points): 12 s on 16 vCPUs (AMD EPYC).", "r²SCAN single point with density of states (7 atoms, 192 k-points, 1,536-point k-mesh for the density of states): 9 s on 16 vCPUs (AMD EPYC).", "r²SCAN+SOC single point with density of states (7 atoms, 192 k-points, 1,536-point k-mesh for the density of states): 19 s on 16 vCPUs (AMD EPYC).", "Together these used 41 vCPU-minutes."]}}